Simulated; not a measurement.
{"formula": "PrPS", "space_group": "Pnma", "property": "band gap under pressure", "method": {"name": "r²SCAN, from cells of slightly less and more volume with the shape and atoms relaxed, at 0 K", "program": "our DFT code", "known_error": "In our tests of r²SCAN on nine mostly stiff crystals without moments, the gap's dE/d ln V was on average 1.0 eV from the measured one and its dE/dP 7 meV per GPa, though a soft crystal's error per GPa can be many times that; none of those tests used our PAW files with 4f in the core."}, "notes": ["With 4f held in the core, the band edges are those of the other electrons, and the real crystal may have a 4f level between them.", "The remaining notes are on the crystal's structure and ground state.", "Pr is calculated as trivalent, with its 4f electrons held in the core, so their moment and levels are left out. Its PAW file is pslibrary's, regenerated with an added f projector that was set by agreement with VASP."], "caution": "Some of these results are doubtful; see the notes after them.", "structure": {"cell": {"a": 5.638, "b": 5.562, "c": 17.316}, "sites": [["Pr", "4c", 0.0175, 0.25, 0.1372], ["Pr", "4c", 0.4828, 0.25, 0.8517], ["P", "8d", 0.1926, 0.0467, 0.5028], ["S", "4c", 0.016, 0.25, 0.3105], ["S", "4c", 0.487, 0.25, 0.6822]], "relaxed_in": "r²SCAN", "starting_structure": "a calculated one from the Materials Project"}, "values": {"gap_slope_with_pressure_meV_per_GPa": 21.6, "gap_slope_with_log_volume_eV": -1.68, "least_direct_gap_slope_with_log_volume_eV": 0.78, "hydrostatic_bulk_modulus_GPa": 77.7}, "ground_state": {"method": "r²SCAN", "program": "our DFT code", "energy_above_hull_meV_per_atom": 0, "band_gap_eV": 0.45, "magnetic_order_without_4f_moments": "none"}, "notes_on_the_results": {"notes": ["With 2% less and more volume (steps of 0.02 in ln V), and the shape and atoms relaxed, the pressure changes by +1.63 and −1.48 GPa, which is a bulk modulus of 77.7 GPa. Each 1% of volume changes a by 0.34%, b by 0.30% and c by 0.36%.", "The r²SCAN gap changes by +33 meV when squeezed and by −35 meV when stretched, so dE/d ln V is −1.68 eV and dE/dP is 21.6 meV per GPa.", "The least direct gap changes by −15 meV when squeezed and by +16 meV when stretched, so its dE/d ln V is 0.78 eV and its dE/dP is −10.0 meV per GPa.", "A slope of under 1 eV in the volume is within the method's error, so even its sign is unsure.", "The remaining notes are on the crystal's structure and ground state.", "Learned potentials relaxed some other structures of this formula and put them higher, and DFT didn't calculate them, so one may still be lower.", "In r²SCAN, a gap as narrow as this crystal's is often half the real one, or less."]}, "run_times": {"this_property": ["Our DFT code, r²SCAN relaxation in a fixed cell, 6 runs (24 atoms, 100 k-points): from 24 s (3 steps) to 39 s (5 steps) on 16 vCPUs (AMD EPYC), summing to 3.1 min.", "Our DFT code, r²SCAN single point with band energies, 3 runs (24 atoms, 50 k-points, bands at 27 k-points): 14 to 17 s each on 16 vCPUs (AMD EPYC), summing to 46 s.", "Together these used 63 vCPU-minutes."]}}